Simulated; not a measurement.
{"property": "capture of carriers at a defect's level", "host": "bixbyite Y₂O₃", "formula": "Y2O3", "space_group": "Ia-3", "defect": "Cu on a site of Y", "symbol": "Cu_Y", "level": "(+1/0)", "lies_on": "site 1 of Y's 2 kinds (6 O at a mean 2.28 Å in the crystal)", "method": "Every value is calculated by DFT, and not measured, in our plane-wave PAW DFT code. Each is under its method's name: the screened hybrid HSE06; DD-r²SCAN, which is r²SCAN with a share of 1/ε∞ = 0.267 of unscreened exact exchange; the middle-range hybrid HISS; or plain r²SCAN, whose gap is too narrow. The cell has 160 sites, on r²SCAN's lattice, with one mean-value k-point and smooth cutoffs centred on 510 eV (HSE06 and HISS) and 540 eV (DD-r²SCAN and r²SCAN). Each charge's start came from a search of many sites, shapes and spins in r²SCAN and HSE06. HSE06 relaxed those starts. To find two states that a downhill path joins, one charge's structure is then given the other charge and relaxed. Each method relaxed both states at those spins, and followed each along the line through the minima, with closed shells kept unpolarised. Lower electronic states were searched for at both minima's structures, and not at the other points. The points take a looser SCF tolerance than the default, which moved a test's energy by under 0.2 meV. Where the carrier leaves its orbital on the defect, the difference of the two curves is extended as a straight line. Levels have Kumagai and Oba's correction (Phys. Rev. B 89, 195205), and count from that method's own band edges. The ions beyond the cell are added, as a second vibration that a point charge displaces, to the relaxation energies, Huang–Rhys factors, light, barriers and cross-sections. Cross-sections follow Alkauskas, Yan and Van de Walle (Phys. Rev. B 90, 075202), on each method's anharmonic curves. All take HSE06's electron–phonon coupling with the bands within 26 meV of the edge, uncorrected for the cell's charge, and a point charge's Sommerfeld factor at HSE06's harmonic mean mass. That analysis is by our own code. There is no spin–orbit coupling, dispersion term, vibrational entropy or narrowing of the gap by vibrations.", "lab_check": {"result": "This kind missed most of the marks that were set before it was compared with measurements. Only its levels passed. The figures are HSE06's, mostly for Si, Ge and GaN, and no gate oxide or silicon nitride was checked.", "levels": "Passed in HSE06 and DD-r²SCAN, and missed in the other two. 55 of 57 were found, and missed by 0.13 eV on average (10% of the gap), and by up to 0.67. DD-r²SCAN's missed by 0.13, HISS's by 0.18 and r²SCAN's by 0.28. Differences within a host missed by 0.14 eV, which is 90% of their mean size, though those over 0.2 eV had the right sign in 93% of pairs. The only three in oxides (Ga₂O₃ and ZnO) were all about 0.4 eV too shallow (34 to 71% of their depth). HSE06's gaps of GaN and AlN are 8% too narrow, and the other hybrids' 5 to 16% too wide. Oxides' gaps may be further off.", "relaxation_energies": "Missed. 20 were too large by 0.17 eV on average (53% of the measured mean), as an offset and not a factor, and the other hybrids' were larger still. In GaN about 0.07 eV of that comes from how the measured ones are defined. Changes within a host were good to 28%, and those over 0.1 eV had the right sign in 96% of pairs. Ten phonon energies were 37% too low, largely as they leave out the ions beyond the cell.", "light": "Missed. All 16 energies were too low, by 0.45 eV on average (17%; DD-r²SCAN's missed by 12% and HISS's by 11%) and by up to 1.3 in ZnO, though changes over 0.2 eV within a host all had the right sign. Ten widths in GaN were within 11% on average, but their order was unreliable.", "cross_sections": "Missed badly. 30 of 44 got a value. The 16 that release under three times their relaxation energy were off by a median factor of 10, and by up to 10⁵. The other 14 were off by a median factor of about 6,000, and by up to 10¹⁰ or more, nearly all too low, as were all 7 at attractive centres.", "barriers": "Missed. The cross-sections' own had a value for only 11, which missed by 0.02 eV on average, or as much as their size. Of the 16 classical barriers on the curves, 8 were under 0.1 eV, and the rest were 0.12 to 2.3 eV. So a high barrier or a small cross-section here doesn't show that the real capture is slow."}, "known_error": "A random sample, of 69 levels of 25 defects, was repeated in HSE06 in a cell about twice as large, at one k-point. In gaps over 2 eV the levels moved by 0.3% of the gap on average, the relaxation energies by 1.5% of their mean and the barriers by 5% of theirs. In narrower gaps those were 1.3%, 7% and 27%, the last mostly in a few cases. Cross-sections typically moved under twofold, but at worst by over 10⁵ (in Ge). By the later, fuller set of those repeats, about one in nine distances between the minima, and one in seven Huang–Rhys factors, moved by 10% or more. Searching 26 crossings in all coordinates changed their barriers by about 20% of their mean, and lowered 5 by over 0.1 eV. In a small cell, VASP's HSE06 repeated 172 sums of the two relaxation energies to 0.3% of their mean in the wider gaps, and to 0.5% in the narrower. In one more it ended in another electronic state, and was 55% higher. A barrier that rests on an extended curve is rough. Searching 47 defects again, with three times the random moves, found a state that was over 0.1 eV lower at 5 of their 154 stable charges (3%), all in oxides.", "definitions": "Q is the mass-weighted distance along the straight line from the higher charge's minimum (x = 0) to the lower's (x = 1). A charge's relaxation energy is its energy at the other's structure above its own minimum. Its phonon energy is from the cell's curvature along Q about that minimum, and its Huang–Rhys factor counts the phonons in its relaxation. A barrier on the curves is the least classical energy at which the two states meet, with the carrier at its band's edge. Tunnelling or a crossing off the line can make a real activation energy far lower, and a repulsive centre's field adds to it. Marcus's is (released − λ)²/4λ, for the mean relaxation energy λ, where the two are within twofold. A capture is inverted if it releases more than the final charge's relaxation energy. Light's energies are vertical ones, between the level and that band's edge. They're given where they lie in the gap and both charges keep the carrier on the defect, and don't show that it glows. A width is at half height, for a Gaussian. It takes one vibration along the line for all those in the cell, and so is narrower than they would give wherever soft and stiff ones both take part. A cross-section is for direct capture by many phonons alone, into one final structure, and is the coefficient over √(3kT/m), with the density-of-states mass. It leaves out capture through excited or hydrogen-like states, other vibrations, Auger capture and light, so a real one can be far larger. The carrier is taken to be in its band, though many oxides trap holes by themselves. A host's atom between the sites, with an empty site beside it, has sometimes just swung aside by about 1 Å, with its bonds whole. A small v is a vacancy.", "notes_with_values_in_HSE06_unless_they_name_another_method": ["In this host HSE06 traps a hole with no defect, about 0.13 eV from its band's edge. So a defect binds one only by as much as its level is deeper than that.", "Some of these results are doubtful; see the notes after them."], "band_gap_eV": {"HSE06": 5.66, "DD-r²SCAN": 6.82, "HISS": 6.42, "r²SCAN": 4.67}, "level_above_valence_band_eV": {"HSE06": 0.53, "DD-r²SCAN": 1.19, "HISS": 1.1, "r²SCAN": 0.22}, "distance_between_the_minima_u½Å": {"HSE06": 2.57, "DD-r²SCAN": 2.88, "HISS": 3.78, "r²SCAN": 1.93}, "longest_move_of_an_atom_Å": {"HSE06": 0.22, "DD-r²SCAN": 0.19, "HISS": 0.38, "r²SCAN": 0.16}, "part_of_each_relaxation_energy_from_ions_beyond_the_cell_eV": 0.29, "states": [{"charge": 1, "net_spin_μB": 1, "structure_in_HSE06": "One Cu lies on a 6-fold site of Y, with 6 O at 2.00 to 2.17 Å.", "relaxation_is_a_rough_one_from_an_extended_curve_in": "r²SCAN", "relaxation_energy_eV": {"HSE06": 0.85, "DD-r²SCAN": 1.03, "HISS": 1.11, "r²SCAN": 0.76}, "phonon_energy_meV": {"HSE06": 29, "DD-r²SCAN": 30, "HISS": 24, "r²SCAN": 35}, "Huang_Rhys_factor": {"HSE06": 23.0, "DD-r²SCAN": 29.0, "HISS": 38.0, "r²SCAN": 17.0}}, {"charge": 0, "net_spin_μB": 2, "structure_in_HSE06": "One Cu lies on a 6-fold site of Y, with 6 O at 2.13 Å.", "relaxation_energy_eV": {"HSE06": 1.2, "DD-r²SCAN": 1.28, "HISS": 1.28, "r²SCAN": 0.89}, "phonon_energy_meV": {"HSE06": 34, "DD-r²SCAN": 33, "HISS": 29, "r²SCAN": 35}, "Huang_Rhys_factor": {"HSE06": 31.0, "DD-r²SCAN": 34.0, "HISS": 38.0, "r²SCAN": 21.0}}], "electron_capture": {"reaction": "Cu_Y(+1) + e⁻ → Cu_Y(0)", "centre": "attractive", "energy_released_eV": {"HSE06": 5.13, "DD-r²SCAN": 5.63, "HISS": 5.32, "r²SCAN": 4.46}, "barrier_rests_on_an_extended_curve_in": "HSE06", "barrier_on_the_curves_eV": {"HSE06": "over 1.4", "DD-r²SCAN": "over 2.5", "HISS": "over 2.5", "r²SCAN": "over 2.5"}, "Marcus's_barrier_eV": {"HSE06": "over 2.5", "DD-r²SCAN": "over 2.5", "HISS": "over 2.5", "r²SCAN": "over 2.5"}, "emitted_light_eV": {"HSE06": 3.93, "DD-r²SCAN": 4.35, "HISS": 4.04, "r²SCAN": 3.56}, "its_width_at_0_K_eV": {"HSE06": 0.57, "DD-r²SCAN": 0.53, "HISS": 0.43, "r²SCAN": 0.51}, "absorbed_light_that_frees_the_carrier_eV": {"DD-r²SCAN": 6.66}, "doubts_on_the_cross_section": "The coupling along the line is very weak, as it is where symmetry forbids it, so other vibrations, or a band just past the edge, may carry the capture. An attractive centre often captures much faster through its hydrogen-like states.", "direct_multiphonon_cross_section_at_300_K_cm²": {"DD-r²SCAN": "under 1e-24", "r²SCAN": "under 1e-24"}, "in_HSE06": {"coupling_eV_per_u½Å": 0.0023, "coupling_taken_at": "Cu_Y(+1)", "Sommerfeld_factor_at_300_K": 9.2}}, "hole_capture": {"reaction": "Cu_Y(0) + h⁺ → Cu_Y(+1)", "centre": "neutral", "energy_released_eV": {"HSE06": 0.53, "DD-r²SCAN": 1.19, "HISS": 1.1, "r²SCAN": 0.22}, "barrier_rests_on_an_extended_curve_in": "DD-r²SCAN and r²SCAN", "barrier_on_the_curves_eV": {"HSE06": 0.04, "DD-r²SCAN": 0.0, "HISS": 0.0}, "Marcus's_barrier_eV": {"HSE06": 0.06, "DD-r²SCAN": 0.0, "HISS": 0.0, "r²SCAN": 0.11}, "emitted_light_eV": {"DD-r²SCAN": 0.16}, "absorbed_light_that_frees_the_carrier_eV": {"HSE06": 1.73, "DD-r²SCAN": 2.47, "HISS": 2.38, "r²SCAN": 1.11}, "direct_multiphonon_cross_section_at_300_K_cm²": {"HSE06": 1.5e-15, "DD-r²SCAN": 6.3e-15, "r²SCAN": 6.1e-17}, "its_range_among_the_hybrids_in_decades": 0.6, "in_HSE06": {"coupling_eV_per_u½Å": 0.012, "coupling_taken_at": "Cu_Y(+1)", "Sommerfeld_factor_at_300_K": 1.0, "coefficient_at_300_K_cm³_per_s": 1e-08, "cross_section_cm²": {"150 K": 1.7e-15, "450 K": 1.4e-15}, "its_activation_energy_near_300_K_eV": 0.0}}, "agreement_between_methods": {"the_level_lies": {"in the gap's lower half": "HSE06, DD-r²SCAN, HISS and r²SCAN"}, "the_lower_barrier_on_the_curves_is": {"the hole's": "DD-r²SCAN, HISS and r²SCAN"}, "the_electron's_capture_is": {"inverted": "HSE06, DD-r²SCAN, HISS and r²SCAN"}, "the_hole's_capture_is": {"not inverted": "HSE06, HISS and r²SCAN", "inverted": "DD-r²SCAN"}, "range_of_λ_among_the_hybrids_as_percent_of_its_mean": 15}, "atoms_in_HSE06": {"orbital_that_takes_the_carrier": "By Löwdin's projections at x = 0.5 and one k-point, which can make like atoms differ, it has 40% on O4 (mostly p) and 37% on O3 (mostly p), and 1% on the half of the atoms that is furthest from the defect.", "bonds_and_near_distances_that_change_most_Å_from_+1_to_0": ["O3–O4 2.42 → 2.78", "Y4–O3 2.468 → 2.277", "O4–Y3 2.444 → 2.277", "O3–O5 3.09 → 3.23", "O1–Cu1 2.005 → 2.129", "O2–Cu1 2.010 → 2.129", "Y2–O3 2.397 → 2.288", "O4–Y1 2.426 → 2.317"], "columns": "atom | place at x = 0, in Å from the defect's middle | move to x = 1, in Å | moments at x = 0 and 1, in μB | Bader charges likewise", "nearest_atoms": ["Cu1 | 0.00 0.00 0.00 | -0.01 -0.09 0.10 | 0.98 0.99 | 1.46 1.44", "O1 | 1.36 1.23 -0.82 | 0.03 0.00 0.00 | 0.19 0.15 | -1.33 -1.36", "O2 | -1.30 0.84 -1.29 | -0.03 0.00 0.00 | 0.21 0.15 | -1.31 -1.36", "O3 | -1.19 -1.35 0.99 | -0.20 -0.06 0.04 | -0.36 0.15 | -1.11 -1.36", "O4 | 1.15 -1.02 1.47 | 0.16 0.01 0.02 | -0.38 0.15 | -1.12 -1.36", "O5 | 0.93 -1.46 -1.25 | -0.01 -0.02 0.03 | 0.17 0.15 | -1.35 -1.36", "O6 | -0.94 1.35 1.41 | 0.01 -0.05 0.01 | 0.18 0.15 | -1.35 -1.36", "Y1 | 2.58 -2.37 0.04 | 0.02 0.04 0.04 | 0.00 0.00 | 2.24 2.23", "Y2 | -2.23 -0.08 2.73 | -0.02 -0.04 -0.03 | 0.00 0.00 | 2.24 2.23", "Y3 | 2.97 -0.04 2.77 | 0.00 -0.03 -0.04 | -0.01 0.01 | 2.23 2.23", "Y4 | -2.64 -3.12 0.05 | 0.00 0.05 0.03 | -0.01 0.01 | 2.23 2.23"]}, "curves_in_HSE06": {"columns": "x | Q in u½Å | the cell's energy in eV above its own minimum, of Cu_Y(+1) | of Cu_Y(0). Brackets mark a point that the curve leaves out, as one charge's electrons are changing their state there or before it, and a dash one that wasn't obtained.", "points": ["-1.72 | -4.40 | (2.365) | (5.200)", "-1.31 | -3.37 | 1.429 | (3.801)", "-0.90 | -2.31 | 0.627 | (2.789)", "-0.47 | -1.22 | 0.162 | 1.961", "0.00 | 0.00 | 0.000 | 0.905", "0.25 | 0.64 | 0.040 | 0.508", "0.50 | 1.28 | 0.152 | 0.225", "0.75 | 1.93 | 0.328 | 0.056", "1.00 | 2.57 | 0.556 | 0.000", "1.39 | 3.58 | (0.722) | 0.141", "1.81 | 4.65 | – | 0.603", "2.23 | 5.74 | – | 1.404", "2.67 | 6.86 | – | 2.599"]}, "host_crystal": {"primitive_cell_Å": ["5.3045 5.3045 5.3045", "5.3045 -5.3045 -5.3045", "-5.3045 5.3045 -5.3045"], "supercell_matrix": [[-1, 1, 0], [0, -1, 1], [1, 2, 1]], "nearest_image_Å": 15, "means_over_directions_in_r²SCAN": {"optical_permittivity": 3.75, "static_permittivity": 12.8, "mean_longitudinal_optical_phonon_meV": 74}, "masses_of_one_band_and_valley_in_HSE06": {"electron": {"density_of_states": 0.52, "harmonic_mean": 0.52}, "hole": {"density_of_states": 2.9, "harmonic_mean": 2.5}}}, "notes_on_the_results": {"notes_with_values_in_HSE06_unless_they_name_another_method": ["This Cu_Y(+1) lies 0.27 eV above the lowest that was found at that charge, which lies on site 2 of Y's 2 kinds (6 O at a mean 2.28 Å in the crystal). The level between the two charges' lowest states, which needs a change of site, is at 0.81 eV from the valence band's edge.", "Cu_Y(+1) has opposed moments, and may be a broken-symmetry stand-in for its true spin state.", "In DD-r²SCAN the carrier changes its orbital on the defect between the minima. The curves keep to one orbital, so barriers beyond that change are less sure.", "In HISS an atom ended over 0.25 Å from its start, so the values are for another structure than HSE06's.", "With no defect, this host traps two holes in HSE06 as an O–O bond, and this level is little deeper than that, if at all. "]}, "run_times": ["HSE06 relaxation and search for lower electronic states in our DFT code, 4 runs (160 atoms): 31 to 66 s each on one H100.", "HSE06 in our DFT code: both charges' relaxations, the points of both curves, and the searches for lower electronic states (160 atoms): 348 s on one H100.", "HSE06 relaxation of the perfect supercell, and band edges in the primitive cell, in our DFT code (160 atoms): 20 s on one H200.", "HSE06 electron–phonon couplings with the band edges in our DFT code (160 atoms): 221 s on one H100.", "DD-r²SCAN in our DFT code: both charges' relaxations, the points of both curves, and the searches for lower electronic states (160 atoms): 680 s on one H100.", "DD-r²SCAN relaxation of the perfect supercell, and band edges in the primitive cell, in our DFT code (160 atoms): 20 s on one H200.", "HISS in our DFT code: both charges' relaxations, the points of both curves, and the searches for lower electronic states (160 atoms): 501 s on one H100.", "HISS relaxation of the perfect supercell, and band edges in the primitive cell, in our DFT code (160 atoms): 37 s on one H200.", "r²SCAN in our DFT code: both charges' relaxations, the points of both curves, and the searches for lower electronic states (160 atoms): 1,820 s on 32 vCPUs (AMD EPYC 9755).", "r²SCAN relaxation of the perfect supercell, and band edges in the primitive cell, in our DFT code (160 atoms): 18 s on 32 vCPUs (AMD EPYC)."]}